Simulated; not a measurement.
{"formula": "FeB", "space_group": "Cmcm", "property": "barrier to an atom's migration", "of": {"atom": "B", "mechanism": "vacancy", "path": "the easiest that leads in all three directions"}, "method": {"name": "r²SCAN in a supercell, on paths from nudged elastic bands in the learned potential PET-OMat", "program": "The DFT code, with UPET 0.3.1 and ASE 3.30 for the paths", "known_error": ""}, "notes": ["The barrier is the least energy, above the lowest form of one isolated vacancy, at which the hops that were found join into one network in three directions. The energy to make the vacancy, its binding to other defects, and zero-point motion are left out.", "The supercell has 64 atoms and repeats every 8.2 Å, with the crystal's lattice held. The vacancy is neutral, since the crystal is a metal.", "The potential's own figures and the size corrections come from structures that the learned potential PET-OMat relaxed and DFT didn't. The potential was trained on PBE.", "Each energy has its own size correction, for the strain between the defect and its periodic copies, which the potential finds in a cell of 320 atoms.", "The limiting hop is that of DFT's path, and needn't be the one that sets the potential's own barrier.", "PET-OMat takes no spins as input, and learned mostly from parallel ones.", "The search follows a limited number of forms and hops, and can miss a lower path.", "Fixed settings of the search for hops, unless a run says otherwise: BFGS relaxes the defect's forms to 0.015 eV/Å or for 150 steps, whichever comes first. Each hop is first relaxed halfway along, in up to 5 of the roomiest ways past the atoms in between. Only hops that may bear on a barrier, and a few more, get a band, by one of those ways. Another way gets one only if its middle lies below that band's top, so a lower way can be missed. A band starts with 5 to 9 images between its ends, and has springs of 1 eV/Å² and the improved tangent. FIRE moves it to 0.3 eV/Å or for 25 steps, and then, with its top image climbing and looser limits for the others, to 0.04 eV/Å or for 80 steps. A band that passes a resting place is split there. A top image that hasn't settled is then moved on its own, by BFGS. A hop is given up if its ends relax to other places, if over 0.12 eV/Å is left on its top image, or if an atom jumps over 2.2 Å between images. In a larger cell BFGS relaxes each form and saddle to 0.01 eV/Å or for 110 steps, with a saddle kept from moving along its unstable mode, or along its band if none is found. It counts as lost there if its fastest atom's distance to one of its 4 nearest neighbours changes by over 0.3 Å. Any band still running 120 minutes into the search is stopped, and so is any relaxation at 180 minutes.", "Fixed settings of the denser bands in PET-OMat: up to 12 hops that still have no saddle, and may decide the easiest path or the barrier that was asked for, get such bands from two starts, and keep the lower. Those have 7 to 35 images between their ends, whatever number the run has set, and springs of 5 eV/Å². FIRE moves them whole for up to 250 steps, and only then do their top images climb, by BFGS. They are given up 220 minutes into the search, and in this potential the search's other two limits on time are 180 minutes longer than usual.", "Fixed settings of DFT's correction of a hop: it takes up to 10 quasi-Newton steps, which start from the potential's force constants and move no atom over 0.2 Å. They end once the next is predicted to change the energy by under 0.02 eV, or 0.06 after the last that is allowed, and that change is added. A saddle whose first forces reach 0.15 eV/Å (rms) is also tested by a step off it, if any step is left.", "The remaining notes are on the crystal's structure and ground state.", "r²SCAN can give a metal moments that are too large, or that the real one lacks, and can choose the wrong order."], "caution": "Some of these results are doubtful; see the notes after them.", "structure": {"cell": {"a": 2.905, "b": 7.593, "c": 2.922}, "sites": [["Fe", "4c", 0, 0.1457, 0.25], ["B", "4c", 0, 0.4336, 0.25]], "relaxed_in": "r²SCAN", "starting_structure": "a calculated one from the Materials Project"}, "values": {"barrier_in_all_three_directions_eV": 3.2, "hops_calculated_in_DFT": [{"between": "two B sites", "length_Å": 4.06, "direction": "along ⟨110⟩", "saddle_above_the_lowest_form_eV": 3.2}, {"between": "two B sites", "length_Å": 3.47, "saddle_above_the_lowest_form_eV": 3.22}], "neighbours_of_the_moving_atom": {"at_the_limiting_saddle": "2 B at 1.61 Å and 2 Fe at 1.80 Å", "nearest_other_atom_there": "Fe at 2.23 Å", "nearest_B_there_had_they_not_moved": "1.53 Å", "nearest_B_when_it_is_on_its_lattice_site": "2 at 1.78 Å"}, "size_correction_in_the_barrier_eV": -0.04, "by_the_learned_potential_alone": {"barrier_in_all_three_directions_eV": 2.64, "energies_along_the_limiting_hop_without_size_correction_eV": [0.0, 1.54, 3.07, 2.7, 2.47, 2.79, 2.36, 1.03, 0.0], "limiting_hop_bows_by_Å": 0.9}}, "ground_state": {"method": "r²SCAN", "program": "dft", "energy_above_hull_meV_per_atom": 0, "magnetic_order": "ferromagnetic"}, "notes_on_the_results": {"notes": ["For the vacancy, DFT's energy is that of a structure which the potential relaxed and DFT didn't, since DFT's forces on it were already small. The path also needs 1 other kind of hop, with a lower saddle, which this calculation left to the potential.", "In the potential, and before any correction for the cell's size, the limiting hop has a resting place on the way, 0.59 eV below the saddle.", "The supercell's net moment is 63.0 μB with the vacancy at rest, and 61.9 at the saddle. Each was started from one pattern of spins, and other states of the spins or orbitals, which weren't searched, could shift the barrier.", "On the potential's vacancy and saddle, r²SCAN found forces of 0.16 eV/Å (rms). Relaxing the saddle in r²SCAN moved atoms by up to 0.11 Å. That took 1 step for the saddle.", "Of 6 candidate hops, the potential has a finished band for 5. With no correction for the cell's size, it has the limiting hop's top at 3.07 eV. The lowest hops that this calculation left to the potential are one of 1.78 Å in the bc plane, with its top at 0.63 eV; one of 2.90 Å along a, at 2.29 eV; one of 4.12 Å along ⟨101⟩, at 4.98 eV. Those with no finished band include one of 3.40 Å, whose roughly relaxed middle lies at 4.26 eV.", "The easiest path, which crosses the crystal along c, takes 0.69 eV, by a calculation that rests partly on structures which only the potential relaxed.", "In the supercell the potential has 0.63 eV for the saddle that limits its own easiest path, and on the same structures, with no atom moved, a second potential, MACE-MPA-0, has 0.59 eV."]}, "run_times": {"this_property": ["The learned potential PET-OMat, relaxations and nudged elastic bands for a vacancy's hops, then single points of the smaller cell in MACE-MPA-0 (63 atoms, at least 5 paths, minima and saddles relaxed again with 319 atoms): 8.4 min on 16 vCPUs (AMD EPYC).", "The learned potential PET-OMat, finite-difference Hessian to precondition DFT's steps, 3 runs (63 atoms): 40 to 52 s each on 4 vCPUs (AMD EPYC), summing to 2.3 min.", "r²SCAN single point, 6 runs (63 atoms, 5×5×5 k-mesh, spin-polarised): 67 s to 7.2 min each on 16 vCPUs, summing to 27 min.", "Together these used 9.6 vCPU-hours."]}}